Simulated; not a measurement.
{"formula": "Ti3Fe2Ru", "space_group": "P4/mmm", "property": "Bader charges", "method": {"name": "r²SCAN, with Bader's analysis of the density", "program": "our DFT code", "known_error": "In our tests on over 100 crystals, our DFT code's and VASP's mean charges of an element differed by 0.01 e in the median, and by about 0.3 e at most, in perchlorates, where our DFT code's match a calculation with all the electrons."}, "notes": ["Sites are numbered by element in the order of the structure's list, and are given only where an element's atoms differ by 0.05 e or more.", "A Bader charge is not an oxidation state: in a salt it's usually smaller, and in an alloy it also counts how the atoms share the space.", "Our own script averages the atoms' charges, and gives any maximum of the density on a bond between two like atoms of a non-metal or metalloid to those atoms.", "Electrons between the atoms, as in an electride, count as an atom's unless the density has a maximum there.", "The remaining notes are on the crystal's structure and ground state.", "r²SCAN puts the magnetic metals Cr, Fe and Co too low in energy beside many of their compounds, so one that has been made can seem unstable, most of all where that element is among its competing phases.", "r²SCAN can give a metal moments that are too large, or that the real one lacks, and can choose the wrong order."], "caution": "The crystal's structure or ground state is in some doubt; see the notes after the results.", "structure": {"cell": {"a": 3.005, "c": 8.941}, "sites": [["Ti", "1a", 0, 0, 0], ["Ti", "2g", 0, 0, 0.3263], ["Fe", "2h", 0.5, 0.5, 0.164], ["Ru", "1d", 0.5, 0.5, 0.5]], "relaxed_in": "r²SCAN", "starting_structure": "a calculated one from the Alexandria database"}, "values": {"mean_charges_e": {"Ti": 1.32, "Fe": -1.23, "Ru": -1.49}, "charges_of_unlike_sites_e": {"Ti1": 1.27, "Ti2": 1.34}, "mean_basin_volumes_Å3": {"Ti": 9.5, "Fe": 16.4, "Ru": 19.4}}, "ground_state": {"method": "r²SCAN", "program": "our DFT code", "energy_above_hull_meV_per_atom": 15, "magnetic_order": "antiferromagnetic", "kind_of_order_is_decided_in_this_method": false}, "notes_on_the_results": {"notes": ["The remaining notes are on the crystal's structure and ground state.", "The magnetic order is undecided, since the lowest states are too close to rank with confidence."]}, "run_times": {"this_property": ["Our DFT code, r²SCAN single point with Bader charges, 2 runs (12 atoms, 512 k-points, spin-polarised): 36 to 40 s each on 16 vCPUs (AMD EPYC)."]}}